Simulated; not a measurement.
{"formula": "LiAsF6", "space_group": "R-3", "property": "point defect", "of": {"defect": "Li on As's site"}, "method": {"name": "r²SCAN supercell at one k-point, searched from several starting structures in PBEsol, corrected for its size, and set against HSE06's band edges", "program": "VASP 6.6.1, with our DFT code for the band edges and the permittivity, and pydefect 0.10.1 for the correction"}, "notes": ["Charges from 0 to −4 were calculated, in a supercell of 64 atoms whose images lie 9.9 Å apart. There, at one mean-value k-point, away from Γ, VASP relaxed 18 defect structures with PBEsol, and then, with r²SCAN, the best at each charge that the defect held. A relaxation stops, often at its first step in the second functional, once it is predicted to gain under 4 meV more in the first or 8 meV in the second, and that gain is counted. One that runs out of steps may have up to 50 meV left. The size correction (after Kumagai and Oba) uses a static permittivity of 4.9 to 5.4 by axis.", "Each charge's spin was chosen at a k-point that splits degenerate levels, and in PBEsol unless another came close there, so a higher one may be the true one. Only the nearest neighbours are listed, so longer bonds may be left out.", "The remaining notes are on the crystal's structure and ground state.", "The gap of a halide in r²SCAN is typically 25 to 35% too narrow, by our tests."], "caution": "Some of these results are doubtful; see the notes after them.", "values": {"stable_charges": null, "transition_levels": null, "formation_energy_with_fermi_level_at_valence_band_top_eV": null, "formation_energy_with_fermi_level_in_mid_gap_eV": null}, "structure": {"cell": {"a": 4.943, "c": 13.069}, "sites": [["Li", "3a", 0, 0, 0], ["As", "3b", 0, 0, 0.5], ["F", "18f", 0.0289, 0.4009, 0.2435]], "relaxed_in": "r²SCAN", "starting_structure": "a calculated one from the Materials Project"}, "ground_state": {"method": "r²SCAN", "program": "our DFT code", "energy_above_hull_meV_per_atom": 0, "magnetic_order": "none"}, "notes_on_the_results": {"notes": ["The band edges are HSE06's, by our DFT code, 8.4 eV apart. Aligned by the mean electrostatic potential, HSE06's valence-band top lies 1.18 eV below r²SCAN's, and its conduction-band bottom 0.56 eV above r²SCAN's, whose gap is 6.64 eV with the supercell's settings. Unless it is said below, a deep level stays put while those edges move, so its depth changes by that edge's shift.", "The defect's levels aren't settled, since at a charge of 0, −1 and −2 a run didn't finish or didn't settle.", "The study goes on without counting those runs of the defect, so none of the numbers below is settled. That leaves no calculated state at a charge of 0 and −2, though one there may be stable. It may lie far lower, so any formation energy below may be far too high, and any charge beyond those that were calculated is a guess. As the Fermi level rises through the gap, the defect's charge goes from 0 to −1, then −3, then −4. (0/−1) isn't settled: at a charge of 0, a state that holds its hole may be missing. (−1/−3) isn't settled: at a charge of −2, a state that holds its hole may be missing. The charge of −1 may not be stable at all, since the state at a charge of −2 may lie lower. (−3/−4) lies 7.01 eV above the valence-band top and 1.36 eV below the conduction-band bottom: its hole traps itself on a pair of F that were 2.59 Å apart. That comes from the closed shell's own orbital, counted from the band edge, which avoids the self-interaction that spreads such a carrier. This level moves with that edge, so HSE06's shift is no part of its depth. It isn't known whether the defect can turn positive.", "At a charge of −4, it has 6 F at 1.86 to 1.94 Å, where As had 6 F at 1.74 Å, and 6 Li atoms have moved 1.3 to 1.4 Å towards the defect's site. At a charge of −1, with three unpaired electrons and 98% of the atoms' spin on six F, it has 6 F at 1.80 to 1.96 Å, where As had 6 F at 1.74 Å, and one Li atom has moved 1.1 Å towards the defect's site. At a charge of −3 the defect has the trapped hole. It is shared by two F, which close from 2.59 to 2.01 Å and hold 50% and 48% of its orbital.", "Formation energy, not settled: 4.54 eV with the Fermi level in mid-gap (9.55 eV or less at the valence-band top and −9.39 eV at the conduction-band bottom), under the conditions of growth that favour the defect most, with chemical potentials, counted from the elements at 0 K, of −5.25 eV for Li and −8.91 eV for As, in equilibrium with F₂ gas at 1000 K and 1 bar and solid LiF from the Materials Project. Under the conditions that favour it least, it costs 6.20 eV more. Where the energy is below zero, the defect would form until it had moved the Fermi level.", "At a charge of −3 the defect can capture an electron from the conduction-band bottom, which frees 1.36 eV. Its luminescence isn't settled, since its levels aren't, so these numbers are only for information. The atoms then move, by 6.6 amu^½ Å in mass-weighted distance, and give 2.41 eV to phonons, which is more than that, so it gives off no light. Of that relaxation, 0.64 eV is the correction for the cell's size, mostly for the ions' polarisation beyond it. The motion and its forces are only those within the cell. By the forces that set off that motion, the phonons' mean energy is 57 meV, and so the Huang–Rhys factor is 42. The two states' parabolas cross 0.11 eV up, which is the classical barrier to capture without light. Any error in HSE06's gap passes into these energies.", "At a charge of 0, −1 and −2 at least one starting structure didn't settle, or rearranged the whole cell, and is left out. The spin isn't settled, since with one unpaired electron the charge of −1 lies only about 0.01 eV higher than with three.", "These further numbers aren't settled. By r²SCAN's own states, at −1, −3 and −4, without the trapped one, (−1/−3) lies 3.90 eV below the conduction-band bottom."], "on_the_method": {"known_error": "This sort of defect wasn't checked systematically, but donors' levels deeper than 0.1 eV were 0.4 eV from measured ones on average, and anion vacancies' 0.6 eV; formation energies were 0.5 eV off for Schottky and Frenkel pairs, nearly all in halides, and a like calculation of neutral oxygen vacancies was 0.8 eV off."}}, "run_times": {"this_property": ["Our DFT code, r²SCAN single point (8 atoms, 100 k-points): 5 s on 4 vCPUs (Intel Xeon).", "Our DFT code, HSE06 single point with band energies (8 atoms, 4×4×4 k-mesh, bands at 2 k-points): 12 s on 16 vCPUs (Intel Xeon).", "Our DFT code, r²SCAN single point with band energies (8 atoms, 6×6×6 k-mesh, bands at 4 k-points): 7 s on 4 vCPUs (Intel Xeon).", "Our DFT code, r²SCAN DFPT Γ-point phonons, permittivity and Born charges with their ground state (8 atoms, 100 k-points, further k-points of its own for the field's response): 9 s on 16 vCPUs (AMD EPYC).", "pydefect, finite-size charge corrections, 24 runs: 2 to 6 s each on 4 vCPUs, summing to 75 s.", "Its runs, timed or not, include those on the perfect crystal, and any on an element, but not those behind its hull of competing phases."]}}